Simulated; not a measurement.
{"material": "amorphous SiO₂/largely crystalline HfO₂ with an oxide layer of 75% Sc and 25% In", "family": "dipole layers between amorphous silica and largely crystalline hafnia", "design": {"dopant": "Sc", "codopant": "In", "share": 25}, "added_cations_1e14_per_cm2": {"In": 1.81, "Sc": 5.44}, "method": "Learned potentials made this structure. NEP89 quenched the two films, and PET-MAD relaxed them, and then, with every mass set to 25 u, melted the middle of the stack at 5000 K, held it at 3200 K for 4.5 ps, cooled it to 1400 K in 9 ps and then to 100 K, and relaxed it. r²SCAN at 500 eV (PAW, Γ point, dipole correction) then relaxed it for up to 12 steps, towards 0.12 eV/Å. Atoms tagged 0 stayed where the potentials put them, and those tagged 2 moved as one body. The undoped stacks' and crystalline oxides' values were calculated beforehand in the DFT code, with the same PAW files. A threshold shift is the vacuum step of a blank, which is the same stack with a layer of HfO₂, less this stack's.", "check_against_measurements": "This method missed its check: for six elements, differences between mean shifts were 0.32 V off, where 0.25 was allowed and predicting no change gives 0.44. That supports a large change's direction, and not its size. The other quantities are unchecked. No measured shift was compared for In. Measured with Sc alone, in other stacks: −0.05 V for a whole film of its oxide, with fixed charge taken out (Adachi et al., ECS Transactions 11(4), 157, 2007).", "limits": "There is no silicon channel, gate metal or fixed charge, and the layer was put at the interface by hand. The potentials have no explicit long-range electrostatics. PET-MAD's energies favour large dipoles more than r²SCAN's do, so it probably exaggerates differences between layers. The slab's free faces can set its gap. The melt's height is fixed by an assumed volume for each oxide, which the added thickness mostly repeats.", "note": "This is one small glass. Its step scatters from glass to glass by 0.6 to 1.2 V, depending on the layer, so only the mean of many is a prediction. A state's shares are as the DFT code divides it among the atoms, and another division would give other shares.", "zero_of_the_shifts": "The blank only adds HfO₂ to HfO₂, which should shift nothing, yet its vacuum step lies 0.26 ± 0.05 V from that of the stack with no layer, for an unknown cause. So the zero of these shifts is unsure by about that much, and those from the blank were mostly more negative than the measured ones. This layer's mean shift is negative from the blank and positive from the stack with no layer, so the calculation doesn't show which way it moves a threshold.", "threshold_shift_of_all_cells_V": {"mean": -0.006, "standard_error": 0.071, "cells": 124, "mean_from_the_stack_with_no_layer": 0.261}, "r2SCAN": {"vacuum_step_hafnia_less_silica_eV": -0.659, "slab_gap_eV": 3.839, "highest_filled_state_shares": {"O": 0.96, "Si": 0.0, "Hf": 0.04, "Sc": 0.0, "In": 0.0}, "lowest_empty_state_shares": {"O": 0.5, "Si": 0.03, "Hf": 0.11, "Sc": 0.2, "In": 0.16}, "threshold_shift_V": -0.309, "largest_force_left_eV_per_angstrom": 0.122, "dopants": {"In": {"effective_coordination_number": 4.28, "oxygen_bond_angstrom": 2.083, "share_of_its_oxygens_on_Si": 0.67, "share_of_its_oxygens_on_Hf": 0.56}, "Sc": {"effective_coordination_number": 4.65, "oxygen_bond_angstrom": 2.068, "share_of_its_oxygens_on_Si": 0.38, "share_of_its_oxygens_on_Hf": 0.67}}, "Si_O_Si_bridges": 40, "oxygens_on_one_Si": 16, "O_O_bonds": 0}, "structure_from_the_learned_potentials": {"cell_angstrom": [10.5, 10.5, 29.0], "elements": "O O O Si O O Si O O Si Si Si O O Si Si O Si O Si O Si Si Si O O Si O Si O O O Si Si O O Si O O Si O O Si O O O O O O O O O O Si O Si Si O O Si O O O O O O O O Si O O O O Hf Hf O O O O O O O O Hf Hf O O Hf O O O Hf O O O O Hf Hf O O O O Hf O Hf O O O Hf O Hf Hf O O O O O Hf Hf Hf O O O Hf Hf O O Hf O Hf O O O Hf O Hf O O O O Hf O Hf O Sc O O Sc O O Sc O Sc O O O O In Sc Sc O O In O", "tags": "01101111001111000100001000001101110101111011110100001100111001111000101021211221222121121211111111222211122221221211122112212211122222112112221111111111111111111111", "positions_angstrom": [[9.99, 1.163, 5.454], [6.273, 1.792, 10.871], [5.104, 0.151, 12.545], [6.334, 0.602, 7.244], [10.144, 8.451, 9.485], [5.031, 6.703, 11.505], [6.527, 7.179, 11.14], [8.921, 9.962, 11.519], [8.33, 4.993, 7.946], [7.31, 4.896, 9.21], [10.175, 1.764, 9.335], [3.35, 2.922, 12.461], [6.559, 8.702, 10.595], [1.017, 5.209, 10.358], [10.016, 8.405, 7.834], [2.273, 7.023, 7.064], [2.165, 5.665, 6.166], [7.068, 6.709, 14.095], [5.89, 4.426, 8.53], [10.462, 2.546, 6.243], [2.137, 4.033, 8.235], [7.879, 7.685, 6.02], [3.851, 5.661, 11.783], [8.198, 4.75, 6.329], [9.816, 9.944, 7.333], [5.176, 10.099, 6.692], [4.969, 8.501, 6.914], [7.59, 0.715, 6.225], [7.764, 2.373, 10.831], [7.159, 6.325, 9.932], [8.616, 7.689, 7.458], [8.376, 2.19, 12.357], [0.613, 4.013, 11.384], [10.266, 9.619, 10.652], [2.608, 6.528, 8.589], [7.725, 3.953, 10.465], [9.007, 10.452, 6.008], [1.852, 3.466, 12.32], [3.552, 4.91, 10.369], [5.854, 9.432, 9.354], [0.859, 9.373, 11.853], [3.49, 7.952, 6.469], [4.937, 0.928, 11.143], [7.332, 7.11, 12.539], [8.581, 1.717, 9.611], [1.384, 4.913, 17.599], [8.546, 9.016, 5.257], [10.109, 4.589, 12.515], [6.987, 0.029, 8.608], [0.841, 7.789, 7.113], [8.214, 6.169, 5.486], [1.482, 3.083, 5.882], [2.62, 6.293, 12.535], [2.028, 5.148, 16.138], [6.249, 7.796, 6.176], [5.566, 3.624, 7.131], [2.312, 5.167, 9.376], [4.693, 10.417, 9.917], [0.175, 2.823, 10.442], [2.477, 4.132, 6.65], [10.492, 2.224, 7.825], [0.331, 0.372, 9.777], [3.698, 1.97, 11.22], [2.024, 9.179, 14.259], [3.386, 7.54, 17.634], [5.664, 2.043, 7.444], [4.088, 3.887, 6.503], [4.992, 8.235, 8.502], [0.635, 9.066, 13.45], [6.736, 4.058, 6.082], [2.205, 6.6, 15.445], [9.41, 3.754, 5.899], [3.645, 0.405, 21.73], [4.861, 0.332, 19.775], [2.232, 5.662, 22.214], [1.949, 2.072, 20.114], [8.26, 10.364, 16.835], [8.853, 2.163, 23.694], [8.855, 9.159, 23.695], [7.466, 5.586, 20.085], [1.117, 0.412, 21.929], [6.368, 3.913, 21.93], [0.795, 9.163, 23.741], [10.206, 9.828, 16.512], [10.149, 0.411, 23.322], [0.756, 4.533, 15.244], [7.036, 7.646, 17.703], [2.233, 9.161, 22.215], [6.802, 3.31, 14.647], [8.854, 5.663, 23.697], [10.166, 10.481, 18.54], [1.661, 3.964, 19.493], [3.379, 4.229, 15.959], [10.297, 3.575, 19.092], [7.618, 9.189, 20.074], [6.904, 0.447, 14.698], [6.576, 7.446, 19.619], [4.938, 0.606, 14.459], [8.896, 7.406, 21.737], [3.603, 9.159, 23.688], [8.897, 0.407, 21.738], [0.795, 2.162, 23.742], [3.33, 7.451, 19.57], [6.317, 0.269, 18.302], [5.223, 4.068, 19.833], [6.369, 0.414, 21.929], [3.644, 3.909, 21.731], [1.116, 3.912, 21.926], [4.896, 7.412, 23.316], [3.554, 0.751, 18.349], [7.485, 9.163, 22.222], [2.231, 2.163, 22.214], [8.639, 2.277, 17.734], [6.043, 2.162, 23.743], [4.948, 6.135, 19.683], [5.17, 2.155, 20.306], [4.608, 9.521, 15.656], [4.896, 0.411, 23.315], [10.149, 3.911, 23.32], [3.445, 2.424, 17.214], [1.457, 2.222, 17.196], [1.118, 7.411, 21.928], [6.37, 7.413, 21.931], [8.302, 3.871, 19.233], [4.896, 3.911, 23.315], [6.043, 5.661, 23.743], [6.438, 3.766, 18.352], [10.262, 3.415, 16.901], [7.838, 2.1, 20.13], [7.483, 2.163, 22.221], [3.602, 2.16, 23.685], [3.604, 5.663, 23.686], [0.796, 5.66, 23.741], [10.149, 7.411, 23.32], [10.382, 7.662, 13.61], [2.838, 8.518, 16.023], [3.646, 7.407, 21.73], [3.585, 3.732, 18.673], [2.289, 9.188, 20.028], [8.894, 3.91, 21.738], [7.484, 5.662, 22.223], [6.043, 9.164, 23.742], [8.24, 0.419, 19.081], [2.193, 5.778, 20.129], [8.613, 3.764, 13.843], [10.089, 10.153, 14.27], [1.687, 9.816, 16.989], [5.028, 4.126, 14.657], [9.237, 2.578, 15.281], [8.304, 5.704, 14.565], [1.596, 0.309, 19.035], [7.273, 7.988, 15.095], [7.333, 2.0, 16.2], [5.058, 1.952, 16.069], [5.668, 5.958, 14.382], [10.057, 7.966, 16.632], [8.915, 4.894, 17.409], [0.92, 5.969, 13.616], [8.455, 0.283, 13.206], [6.583, 9.287, 16.558], [3.745, 2.227, 13.868], [4.992, 8.734, 19.743], [8.52, 6.666, 16.511], [4.336, 4.275, 12.636]]}, "structure_after_r2SCAN": {"cell_angstrom": [10.5, 10.5, 29.0], "elements": "O O O Si O O Si O O Si Si Si O O Si Si O Si O Si O Si Si Si O O Si O Si O O O Si Si O O Si O O Si O O Si O O O O O O O O O O Si O Si Si O O Si O O O O O O O O Si O O O O Hf Hf O O O O O O O O Hf Hf O O Hf O O O Hf O O O O Hf Hf O O O O Hf O Hf O O O Hf O Hf Hf O O O O O Hf Hf Hf O O O Hf Hf O O Hf O Hf O O O Hf O Hf O O O O Hf O Hf O Sc O O Sc O O Sc O Sc O O O O In Sc Sc O O In O", "tags": "01101111001111000100001000001101110101111011110100001100111001111000101021211221222121121211111111222211122221221211122112212211122222112112221111111111111111111111", "positions_angstrom": [[9.99, 1.163, 5.454], [6.271, 1.923, 10.678], [5.41, 0.249, 12.458], [6.334, 0.602, 7.244], [10.157, 8.459, 9.483], [5.21, 6.593, 11.512], [6.644, 7.179, 11.065], [9.129, 10.042, 11.609], [8.33, 4.993, 7.946], [7.31, 4.896, 9.21], [10.218, 1.754, 9.33], [3.409, 2.852, 12.54], [6.582, 8.716, 10.581], [1.113, 5.182, 10.359], [10.016, 8.405, 7.834], [2.273, 7.023, 7.064], [2.165, 5.665, 6.166], [7.438, 6.893, 13.939], [5.89, 4.426, 8.53], [10.462, 2.546, 6.243], [2.137, 4.033, 8.235], [7.879, 7.685, 6.02], [3.975, 5.602, 11.71], [8.198, 4.75, 6.329], [9.816, 9.944, 7.333], [5.176, 10.099, 6.692], [4.969, 8.501, 6.914], [7.59, 0.715, 6.225], [7.788, 2.405, 10.787], [7.193, 6.374, 9.799], [8.616, 7.689, 7.458], [8.363, 2.225, 12.307], [0.715, 3.975, 11.363], [10.377, 9.632, 10.639], [2.608, 6.528, 8.589], [7.78, 4.001, 10.467], [9.007, 10.452, 6.008], [1.933, 3.445, 12.327], [3.667, 4.865, 10.296], [5.858, 9.434, 9.349], [1.085, 9.386, 11.724], [3.49, 7.952, 6.469], [5.027, 0.987, 11.078], [7.614, 7.062, 12.337], [8.626, 1.722, 9.599], [1.707, 4.784, 17.345], [8.546, 9.016, 5.257], [10.201, 4.617, 12.434], [6.987, 0.029, 8.608], [0.841, 7.789, 7.113], [8.214, 6.169, 5.486], [1.482, 3.083, 5.882], [2.755, 6.308, 12.399], [2.286, 5.132, 15.887], [6.249, 7.796, 6.176], [5.566, 3.624, 7.131], [2.384, 5.154, 9.367], [4.708, 10.43, 9.906], [0.244, 2.783, 10.45], [2.477, 4.132, 6.65], [10.492, 2.224, 7.825], [0.399, 0.364, 9.708], [3.752, 1.965, 11.246], [2.303, 9.118, 14.118], [3.86, 7.318, 17.303], [5.664, 2.043, 7.444], [4.088, 3.887, 6.503], [4.992, 8.235, 8.502], [0.899, 9.091, 13.321], [6.736, 4.058, 6.082], [2.469, 6.568, 15.197], [9.41, 3.754, 5.899], [4.19, 0.387, 21.402], [5.359, 0.324, 19.402], [2.777, 5.644, 21.886], [2.411, 2.082, 19.806], [8.813, 10.053, 16.781], [9.398, 2.145, 23.366], [9.4, 9.141, 23.367], [8.042, 5.593, 19.74], [1.662, 0.394, 21.601], [6.913, 3.895, 21.602], [1.34, 9.145, 23.413], [10.74, 9.784, 16.348], [10.694, 0.393, 22.994], [1.012, 4.516, 15.011], [7.476, 7.554, 17.362], [2.778, 9.144, 21.887], [6.959, 3.506, 14.635], [9.399, 5.645, 23.369], [10.694, 10.506, 18.357], [2.024, 3.96, 19.252], [3.639, 4.232, 15.704], [10.699, 3.454, 18.8], [8.096, 9.167, 19.736], [7.2, 0.558, 14.752], [7.092, 7.404, 19.289], [5.229, 0.617, 14.375], [9.442, 7.388, 21.409], [4.148, 9.141, 23.36], [9.442, 0.389, 21.41], [1.34, 2.145, 23.414], [3.864, 7.397, 19.239], [6.789, 0.409, 17.936], [5.562, 3.987, 19.46], [6.914, 0.396, 21.601], [4.189, 3.891, 21.403], [1.661, 3.894, 21.598], [5.442, 7.394, 22.988], [3.971, 0.789, 18.091], [8.03, 9.145, 21.894], [2.776, 2.145, 21.886], [9.04, 2.158, 17.444], [6.588, 2.144, 23.415], [5.485, 6.073, 19.396], [5.648, 2.128, 20.022], [4.974, 9.476, 15.457], [5.441, 0.393, 22.987], [10.694, 3.893, 22.992], [3.638, 2.388, 16.872], [1.698, 2.004, 16.727], [1.663, 7.393, 21.6], [6.915, 7.395, 21.603], [8.756, 3.836, 18.953], [5.442, 3.893, 22.987], [6.588, 5.643, 23.415], [6.849, 3.643, 17.977], [10.585, 3.266, 16.558], [8.291, 2.075, 19.828], [8.028, 2.145, 21.893], [4.147, 2.142, 23.357], [4.149, 5.645, 23.358], [1.342, 5.643, 23.413], [10.694, 7.393, 22.992], [10.557, 7.731, 13.466], [3.244, 8.427, 15.802], [4.191, 7.389, 21.402], [3.929, 3.683, 18.346], [2.84, 9.119, 19.742], [9.439, 3.892, 21.41], [8.029, 5.644, 21.895], [6.588, 9.146, 23.414], [8.765, 0.383, 18.798], [2.698, 5.757, 19.806], [8.723, 3.822, 13.696], [10.476, 10.219, 14.199], [2.21, 9.694, 16.886], [5.307, 4.487, 14.562], [9.453, 2.549, 14.956], [8.588, 5.809, 14.432], [2.089, 0.243, 18.867], [7.743, 8.251, 14.749], [7.396, 2.253, 16.263], [5.31, 1.962, 15.934], [5.98, 6.268, 14.309], [10.653, 7.894, 16.434], [9.285, 4.786, 17.099], [1.038, 6.014, 13.454], [8.763, 0.434, 13.329], [7.04, 9.322, 16.319], [3.742, 2.041, 13.884], [5.507, 8.711, 19.304], [9.069, 6.665, 16.319], [4.408, 4.234, 12.646]]}, "run_times": ["melt and quench of 2 cells with the learned potential PET-MAD, 64 runs (164 atoms): 2,433 to 5,319 s each on 4 vCPUs (AMD EPYC, Intel Xeon).", "r²SCAN relaxation, 126 runs (164 atoms): 102 to 1,076 s each on 16 vCPUs (AMD EPYC, Intel Xeon).", "HSE06 single point, 4 runs (164 atoms): 652 to 1,494 s each on 16 vCPUs (AMD EPYC, Intel Xeon)."]}